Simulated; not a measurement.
{"formula": "SrY3Co", "space_group": "Pm-3m", "property": "optical response and colour of a metal", "method": {"name": "r²SCAN", "program": "dft", "known_error": "In our tests on 21 metals, its reflectance near 633 nm missed the measured one by 4 percentage points in the median, but by 19 to 28 in copper, TiN and AuAl₂, and in an earlier test by 38 in VN."}, "notes": ["The spectrum is that of independent particles, without local fields or spin–orbit coupling. The free electrons' damping isn't calculated, but taken as 0.1 eV. The transitions between bands are smeared by 0.1 eV, and their lifetimes, which would smooth peaks and dips, are left out.", "A reflectance is a flat surface's at normal incidence, and the colour is that of its mirror reflection in daylight. They and ε are means over polarisations. The film is free-standing and has that mean ε, and the sunlight is AM1.5G. The sphere is far smaller than the wavelength, and a value for a range is a mean over photon energy. The dip is the lowest clear local minimum from 390 to 750 nm, and its place is only rough.", "These are the figures of the magnetic order that is given, and can change much with that order. The plasma energy and colour can be far off if the moments are false.", "The lowest plasmon is taken as the first energy at which ε₁ rises through zero with an ε₂ under 2, or under 5 if that zero is sharp. The strongest peak of energy loss can lie far higher. Over 8 eV ε₁ often grazes zero, so the plasmon can be many eV wide, and another zero could have counted. Its energy hasn't been tested against measurement.", "The remaining notes are on the crystal's structure and ground state.", "r²SCAN puts the magnetic metals Cr, Fe and Co too low in energy beside many of their compounds, so one that has been made can seem unstable, most of all where that element is among its competing phases.", "r²SCAN can give a metal moments that are too large, or that the real one lacks, and can choose the wrong order."], "structure": {"cell": {"a": 5.417}, "sites": [["Sr", "1a", 0, 0, 0], ["Y", "3c", 0, 0.5, 0.5], ["Co", "1b", 0.5, 0.5, 0.5]], "relaxed_in": "r²SCAN", "starting_structure": "a calculated one from the Alexandria database"}, "values": {"unscreened_plasma_energy_of_free_electrons_eV": 2.16, "lowest_plasmon_eV": 10.66, "interband_onset_eV": null, "reflectance_percent": {"450 nm": 56, "550 nm": 52, "633 nm": 56, "650 nm": 58}, "permittivity_at_633_nm": {"ε1": -4.0, "ε2": 18}, "dip_in_reflectance": {"wavelength_nm": 520, "reflectance_percent": 47}, "interband_ε2": {"0.5 eV": 63, "0.75 eV": 31, "1 eV": 23, "1.25 eV": 18, "1.5 eV": 21, "2 eV": 17, "3 eV": 10, "5 eV": 3.6}, "plasmonic_quality_−ε1/ε2_at_633_nm": 0.23, "colour_CIELAB": {"L*": 77, "a*": 7, "b*": -4, "C*": 7}, "sunlight_absorbed_by_an_opaque_piece_percent": 44, "daylight_through_a_10_nm_film_percent": 30, "absorption_of_a_small_sphere_in_water_um2_per_um3": {"400 to 700 nm": 18, "700 to 1350 nm": 6.1}, "mean_interband_ε2_from_800_to_2500_nm": 27}, "ground_state": {"method": "r²SCAN", "program": "dft", "energy_above_hull_meV_per_atom": 97, "magnetic_order": "antiferromagnetic"}, "notes_on_the_results": {"notes": ["The mean ε₁ first rises through zero at 1.08 eV, but with an ε₂ of 22 that is too damped to count as a plasmon. The lowest zero that is sharp, or has little loss, is the plasmon at 10.66 eV.", "Up to 8 eV, the mean ε₂ of the transitions between bands has local peaks of 24 at 1.7 eV, 3.8 at 5.1 eV and 4.1 at 6.1 eV. It is already over 1 at 0.3 eV, the lowest energy that is looked at, so no onset is given. A clear window, in which it stays under 1 just above the plasmon, is looked for only where the plasmon lies under 5 eV.", "Between 0.5 and 5 eV, a small sphere of it in water absorbs with its most prominent peak at 4.10 eV, where its cross-section for each volume is 150 μm² per μm³ and ε is −2.6 + 2.6i. The sphere's plasmon needs ε₁ near −3.5 and a small ε₂."]}, "run_times": {"this_property": ["r²SCAN single point with independent-particle optics (10 atoms, 7×7×7 k-mesh, 197 bands, k·p interpolation between the k-points, spin-polarised): 3.8 min on 4 vCPUs (Intel Xeon)."]}}